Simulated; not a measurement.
{"formula": "TiNi", "space_group": "Pm-3m", "property": "the elastic constants, and the bulk, shear and Young's moduli, in HSE06", "method": {"name": "small strains in HSE06, starting from the crystal as relaxed in HSE06", "program": "dft", "run_in": "HSE06", "in_general": "The crystal is relaxed in HSE06, with D3 dispersion if its ground state is in HSE06+D3 or has layers, chains or molecules, and strained slightly along each independent direction, in its magnetic order. Each cell's atoms are relaxed on a coarse k-mesh, and r²SCAN's change of stress on a fine one corrects for that, except in magnetic, correlated or nearly gapless insulators. The moduli are Hill's means at 0 K. The DFT code relaxes the crystal and each strained cell's atoms, and gives the stresses. Our own scripts combine them and fit the constants."}, "caution": "Some of these results are doubtful; see the notes after them.", "values": {"bulk_modulus_in_HSE06_in_GPa": 154, "shear_modulus_in_HSE06_in_GPa": 82, "Young's_modulus_in_HSE06_in_GPa": 210}, "structure": {"cell": {"a": 3.023}, "sites": [["Ti", "1a", 0, 0, 0], ["Ni", "1b", 0.5, 0.5, 0.5]], "relaxed_in": "HSE06", "starting_structure": "a calculated one from the Materials Project"}, "notes_on_the_results": {"notes": ["The DFT code strained the relaxed crystal in HSE06. Its largest moment is 1.20 μB. Its stresses are corrected for a coarse k-mesh by runs of r²SCAN. r²SCAN has next to no gap there, so a second coarse mesh checks that correction. HSE06 is poor for d metals. In a magnetic alloy or element, HSE06 has several states of the d orbitals, and one of lower symmetry may lie below this one. In our tests in HSE06 one did in four of eight such metals, by 0.04 to 0.21 eV per atom.", "Elastic constants in GPa (atoms relaxed under strains of about 2%): C₁₁ = 222, C₁₂ = 120, C₄₄ = 114.", "A polycrystal, by Hill's mean: bulk modulus 154 GPa, shear modulus 82.4 GPa, Young's modulus 210 GPa, Poisson's ratio 0.27.", "With 2,000 k-points on the coarse mesh in place of 1,458, the bulk and shear moduli are 154 and 83.6 GPa, and single strains' stiffnesses move by up to 4%.", "Held at HSE06's lattice and not its own, and with its atoms relaxed, r²SCAN gives a bulk modulus of 151 GPa and a shear modulus of 32.9 GPa."], "on_the_method": {"caveats": ["The DFT code strained the relaxed crystal in HSE06. Its largest moment is 1.20 μB. Its stresses are corrected for a coarse k-mesh by runs of r²SCAN.", "With 2,000 k-points on the coarse mesh in place of 1,458, the bulk and shear moduli are 154 and 83.6 GPa, and single strains' stiffnesses move by up to 4%.", "r²SCAN has next to no gap there, so a second coarse mesh checks that correction. HSE06 is poor for d metals. In a magnetic alloy or element, HSE06 has several states of the d orbitals, and one of lower symmetry may lie below this one. In our tests in HSE06 one did in four of eight such metals, by 0.04 to 0.21 eV per atom."]}}, "run_times": {"this_calculation": ["r²SCAN relaxation in a fixed cell for the elastic constants, 6 runs (2 atoms, 27×27×27 k-mesh, spin-polarised, 1 step): 18 s to 7.0 min each on 16 vCPUs, summing to 18 min.", "r²SCAN relaxation in a fixed cell for the elastic constants, with its SCF unconverged, 2 runs (2 atoms, 27×27×27 k-mesh, spin-polarised): 1.8 to 6.0 min each on 16 vCPUs.", "HSE06 relaxation in a fixed cell for the elastic constants, 3 runs (2 atoms, 1,458 k-points, spin-polarised, 1 step): 40 s to 4.0 min each on 16 vCPUs, summing to 6.5 min.", "r²SCAN single point for the elastic constants, 12 runs (2 atoms, spin-polarised): from 10 s (1,458 k-points) to 75 s (27×27×27 k-mesh) on 4 vCPUs (Intel Xeon), summing to 7.2 min.", "r²SCAN single point for the elastic constants, 4 runs (2 atoms, 27×27×27 k-mesh, spin-polarised): 51 to 91 s each on 16 vCPUs (AMD EPYC), summing to 5.0 min.", "HSE06 single point for the elastic constants, 2 runs (2 atoms, 2,000 k-points, spin-polarised): 3.5 to 6.3 min each on 16 vCPUs (Intel Xeon).", "Together these used 13 vCPU-hours."]}}